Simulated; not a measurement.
{"title": "the first reaction of F• near the Ge–Si dimer bond of (*Ge)₂(*SiF)GeF, on Si₀.₅Ge₀.₅(100)-(2×1), with one F on each dimer atom", "sort": "an etchant's first reaction at a bond", "process": "chemical etching, by neutral molecules or atoms in a vacuum, with no ions, light or solvent", "equation": "the surface + F(g) → F (on its neighbour Si49), with the surface's Si42–Si49 parted", "notation": "A star marks an atom that is bound to the rest of the solid, a dot a dangling bond, and (g) one molecule or atom in the gas.", "surface": "Si₀.₅Ge₀.₅(100)-(2×1), with one F on each dimer atom. It was made from the H-ended face, with F in place of each H.", "molecules": ["F, fluorine atom"], "method": {"slab": "The slab was cut from the bulk crystal, with 7 atomic layers and an H-capped back. The lowest 2 layers and their H are held. For this record DFT relaxed all but the 32 held atoms of the slab's 80 (Ge₂₈Si₂₈H₁₆F₈), in a periodic cell of 11.07 by 11.07 Å at 90° (1.22 nm²) that is 25 Å high.", "dft": "Plane-wave PAW DFT, with a cutoff of 570 eV (around which the plane waves fade out), a 2×2 mesh of k-points shifted from Γ by 0.5 and 0.5 of a step, Gaussian smearing of 0.01 eV and a dipole correction. Each gas is one molecule in a box, at the same cutoff. Structures were converged on r²SCAN+rVV10's own forces, to 0.03 eV/Å unless a doubt says otherwise, by our optimiser, in which a learned potential only chooses the next point. Each energy is then a single point with a search for lower electronic states, magnetic ones included. The values in HSE06-D3(BJ), rev-vdW-DF2 and RPBE are such single points on r²SCAN+rVV10's structures, and not those methods' own minima or saddles. RPBE has no dispersion term, so can put a state that dispersion binds, as it does a large adsorbed molecule, far too high.", "search": "Paths were searched with the potential PET-MAD (PET-MAD-S 1.6, learned from r²SCAN without spin), with D3(BJ) added. From 2 choices of reacting atoms it relaxed 124 poses with the bonds half made, tried to climb from 7 of them to saddles, and drove the bonds from 10 other starts, and found 14 paths, repeats included. The choices were of these sorts: at the reacting atom; at its neighbour. 6 of the lowest paths were then tried in DFT. The record gives one that runs downhill from the gas if there is one, and otherwise the lowest, preferring those without side reactions. Each saddle has a negative curvature in DFT, and was followed down on both sides. A lower path, or another reaction altogether, may exist. Any barrier between the gas and the path's start wasn't searched for in DFT. Beside those counts, a second search from 24 new starts, with another learned potential, offered DFT two further paths. Paths that begin after some other reaction were refused. That was so for 1 of the first search's tries, so another reaction may come first.", "zero_point_terms": "They are harmonic, from the vibrations of 6 atoms at and around the reacting bonds, with all the others held.", "warnings": "The optimiser's points go through the program's interface for dynamics, which can warn of a trajectory's energy whenever the search jumps to an unrelated structure. A real change of electronic state at a given structure shows against its single point, and is then listed as a doubt."}, "known_errors": ["For five abstractions of H from silanes and germane by H or Br atoms in the gas, whose measured activation energies are 0.03 to 0.22 eV, r²SCAN+rVV10 and HSE06-D3(BJ) gave no barrier, and CCSD(T) on r²SCAN+rVV10's paths was 67% too low, so all missed our mark. The highest step of one atom's removal didn't predict the measured activation energies of eight whole etches of Si and SiO₂, and missed our mark. Three of those, all by halogens or their atoms, had a stage for which no path to a stable product was found, and the other five were off by 0.8 eV on average (about 80%).", "In a random 44 steps with a whole barrier, a harder search from another seed moved that by a mean 0.04 eV (3%), and lowered no highest saddle by over 0.05 eV, but in two it found only a barrier 0.3 or 0.5 eV (5 or 48%) higher. Of eight with a partial or stray path, it lowered one by 1.05 eV (75% of those barriers' mean). Of 11 with no barrier, it gave a saddle in one. ", "Energies are electronic ones, extrapolated to no smearing, with no zero-point, thermal or entropy terms and no spin–orbit coupling. They hold for this slab and coverage, and the slab's size wasn't varied for this case.", "Only this bond was searched, so the etchant may react more easily at another. "], "doubts": ["Semilocal DFT spreads an unpaired electron too widely, which usually lowers a radical's barriers, and can remove them.", "The alloy is one random arrangement, with each layer half Ge and every dimer Si–Ge, whereas Ge gathers at a real face.", "Some of these results are doubtful; see the notes after them."], "reacting_bonds": {"mechanism_searched": "A search for the cleavage of just this bond found no path from the whole etchant and surface. So this one asked only for the radical's binding to either of its atoms, and the equation tells what followed. A further try then did find a path for that cleavage, which has a record of its own.", "how_the_search_began": "at its neighbour", "bonds_to_form": ["Si49–F81"]}, "outcome": "One saddle was found on the path. The etchant first binds elsewhere (Ge52–F81), so the path starts from there.", "values": [{"quantity": "barrier, from where the etchant first binds", "definition": "The energy of the saddle less that of the path's start.", "eV": {"r²SCAN+rVV10": 0.28, "HSE06-D3(BJ)": 0.35, "rev-vdW-DF2": 0.25, "RPBE": 0.29}, "agreement": "The slab's 3 methods with dispersion span 0.10 eV, or 36% of r²SCAN+rVV10's value.", "zero_point_term_to_add_eV": {"r²SCAN+rVV10": -0.02}}, {"quantity": "saddle's energy from the gas", "definition": "The energy of the saddle less that of the reactants apart. It's negative where the saddle lies below the gas's level.", "eV": {"r²SCAN+rVV10": -2.84, "HSE06-D3(BJ)": -2.31, "rev-vdW-DF2": -3.2, "RPBE": -2.67}, "agreement": "The slab's 3 methods with dispersion agree on the sign, and span 0.89 eV, or 31% of r²SCAN+rVV10's value. RPBE, without dispersion, has the same sign as r²SCAN+rVV10.", "zero_point_term_to_add_eV": {"r²SCAN+rVV10": 0.03}}, {"quantity": "reverse barrier, for a part of the step", "definition": "The energy of the saddle less that of the path's end.", "eV": {"r²SCAN+rVV10": 0.89, "HSE06-D3(BJ)": 1.12, "rev-vdW-DF2": 0.79, "RPBE": 0.81}, "agreement": "The slab's 3 methods with dispersion span 0.33 eV, or 37% of r²SCAN+rVV10's value.", "zero_point_term_to_add_eV": {"r²SCAN+rVV10": -0.03}}, {"quantity": "reaction energy", "definition": "The energy of the path's end less that of the reactants apart. It's negative where the step releases energy. The product is the minimum in which this path ends, and may not be the lowest.", "eV": {"r²SCAN+rVV10": -3.73, "HSE06-D3(BJ)": -3.44, "rev-vdW-DF2": -3.99, "RPBE": -3.48}, "agreement": "The slab's 3 methods with dispersion agree on the sign, and span 0.55 eV, or 15% of r²SCAN+rVV10's value. RPBE, without dispersion, has the same sign as r²SCAN+rVV10.", "zero_point_term_to_add_eV": {"r²SCAN+rVV10": 0.05}}], "states": {"about": "All of these are r²SCAN+rVV10's, unless a key names another method. An atom's number is its place in the cell, and a bonded neighbour is any atom within about 1.3 times the sum of the covalent radii, which at a saddle can be a mere contact. Energies count from the surface before the step, with any arriving gas far away. An imaginary wavenumber is from DFT's curvature along a direction that the optimiser's model gave, so its size is a lower limit. Bader's charges are left out where their basins were doubtful, and on a slab with covalent bonds between like atoms, where their signs can mislead. Löwdin's are on another scale, and are too positive by the electrons that their orbitals miss, as their mean shows. Atoms' moments are Hirshfeld's. A slab's gap and edges are those of the whole thin slab at its k-points, surface states and underside included, so they aren't the material's own. Those points omit Γ, so they can overstate even the slab's gap, and serve only to compare states. The dipole is the whole cell's, and is positive where its positive end is on top.", "in_order": [{"state": "the surface before the step", "is": "a minimum", "bonded_neighbours_Å": {"Si49": "F73 1.59, Si42 2.36, Ge41 2.39, Ge52 2.47"}, "loewdin_charges_e": {"Si49": 0.76, "mean of all atoms": 0.04}, "gap_eV": {"r²SCAN+rVV10": 1.4, "HSE06-D3(BJ)": 1.82}, "band_edges_from_the_vacuum_eV": {"r²SCAN+rVV10": {"highest_filled": -7.02, "lowest_empty": -5.61}, "HSE06-D3(BJ)": {"highest_filled": -7.36, "lowest_empty": -5.54}}, "dipole_e_Å": -1.38}, {"state": "the arriving gas", "is": "an atom of F", "bonded_neighbours_Å": {"F81": "none"}, "loewdin_charges_e": {"F81": 0.0, "mean of all atoms": 0.0}, "moments_muB": {"molecule": 1.0, "F81": 1.0}}, {"state": "the path's start", "is": "a minimum", "energy_eV": -3.12, "lengths_Å": {"Si49–F81": 3.01}, "bonded_neighbours_Å": {"Si49": "F73 1.59, Si42 2.34, Ge41 2.40, Ge52 2.45", "F81": "Ge52 1.80"}, "loewdin_charges_e": {"Si49": 0.75, "F81": -0.49, "mean of all atoms": 0.04}, "gap_eV": {"r²SCAN+rVV10": 0.0, "HSE06-D3(BJ)": 0.0}, "dipole_e_Å": -1.5, "other_bonds_since_the_reactants": "Ge52–F81 formed"}, {"state": "the saddle", "is": "a saddle", "energy_eV": -2.84, "lengths_Å": {"Si49–F81": 2.15}, "imaginary_wavenumber_per_cm": 191, "bonded_neighbours_Å": {"Si49": "F73 1.59, F81 2.15, Ge41 2.39, Ge52 2.43, Si42 2.39", "F81": "Ge52 2.00, Si49 2.15"}, "loewdin_charges_e": {"Si49": 0.89, "F81": -0.49, "mean of all atoms": 0.04}, "gap_eV": {"r²SCAN+rVV10": 0.0, "HSE06-D3(BJ)": 0.0}, "dipole_e_Å": -1.54, "other_bonds_since_the_reactants": "Ge52–F81 formed"}, {"state": "the path's end", "is": "a minimum", "energy_eV": -3.73, "lengths_Å": {"Si49–F81": 1.61}, "bonded_neighbours_Å": {"Si49": "F73 1.59, F81 1.61, Ge41 2.44, Ge52 2.45", "F81": "Si49 1.61"}, "loewdin_charges_e": {"Si49": 1.2, "F81": -0.46, "mean of all atoms": 0.04}, "moments_muB": {"cell": 1.0, "Si42": 0.4}, "gap_eV": {"r²SCAN+rVV10": 0.33, "HSE06-D3(BJ)": 0.63}, "dipole_e_Å": -1.42, "other_bonds_since_the_reactants": "Si42–Si49 parted"}]}, "structures": {"about": "Positions in Å of the reacting groups and the atoms that hold them, with the vacuum along +z. The minima and saddles are r²SCAN+rVV10's. The slab is periodic in its plane, so two bonded atoms may be printed a cell apart.", "the path's start": "Ge41 4.20 4.12 13.98; Si42 6.97 6.88 13.82; Si49 5.94 5.26 15.16; Ge52 7.33 3.28 15.56; F73 5.45 5.85 16.55; F81 6.04 2.62 16.61", "the saddle": "Ge41 4.20 4.12 13.99; Si42 6.92 6.84 13.89; Si49 5.98 5.11 15.25; Ge52 7.63 3.32 15.30; F73 5.59 5.80 16.62; F81 5.90 3.22 16.29", "the path's end": "Ge41 4.25 4.15 14.00; Si42 6.91 6.79 13.84; Si49 5.90 4.57 15.73; Ge52 7.89 3.26 15.18; F73 5.94 5.90 16.60; F81 5.36 3.50 16.81"}, "notes_on_the_results": {"doubts": ["By the path's end, Si42–Si49 parted too. The search didn't ask for that, and the energies include it.", "Another proposed path, which might be lower, came to nothing in DFT. The etchant had already reacted where the path began.", "One of the potential's lowest adsorbed complexes reacted as DFT relaxed it, by this step or another, so there may be a way with no barrier.", "In the path's start and the saddle the total moment doesn't fit the number of electrons, since levels are partly filled over the k-points. That is no true spin state of one reacting site.", "The single point of the path's end has a force of 0.33 eV/Å, where the run that made its structure had 0.02.", "The program warned of the electronic state or energy of the path's end (changed spin)."]}, "run_times": ["r²SCAN+rVV10 relaxation, with the learned potential PET-MAD choosing the steps, 10 runs (80 to 81 atoms): 42 to 2,716 s each on 16 vCPUs (AMD EPYC, Intel Xeon).", "r²SCAN+rVV10 single point, with a search for lower electronic states, 16 runs (80 to 81 atoms): 64 to 752 s each on 16 vCPUs (AMD EPYC, Intel Xeon).", "search for the step's paths with the learned potential PET-MAD and D3(BJ), 2 runs (81 atoms): 1,560 to 1,831 s each on 16 vCPUs (AMD EPYC).", "starts for a second search with the learned potential PET-MAD and D3(BJ), 2 runs (81 atoms): 125 to 126 s each on 8 vCPUs (AMD EPYC, Intel Xeon).", "searches for saddles and their ends with a learned potential, and not DFT, 2 runs (81 atoms): 26 to 91 s each on one shared H100.", "single points on a second search's paths with the learned potential PET-MAD and D3(BJ), 2 runs (81 atoms): 43 to 120 s each on 4 vCPUs (AMD EPYC).", "r²SCAN+rVV10 relaxation of a molecule in the DFT code, with the learned potential PET-MAD choosing the steps (1 atoms): 19 s on 8 vCPUs (AMD EPYC).", "r²SCAN+rVV10 single point of a molecule in the DFT code, with a search for lower electronic states (1 atoms): 22 s on 8 vCPUs (AMD EPYC).", "r²SCAN+rVV10 search for saddles and their ends in the DFT code, with the learned potential PET-MAD choosing the steps, 3 runs (81 atoms): 3,459 to 21,522 s each on 16 vCPUs (AMD EPYC, Intel Xeon).", "search for the lowest product with the learned potential PET-MAD and D3(BJ) (81 atoms): 330 s on 16 vCPUs (AMD EPYC).", "rev-vdW-DF2 single point of a molecule in the DFT code, with a search for lower electronic states (1 atoms): 17 s on 8 vCPUs (AMD EPYC).", "RPBE single point of a molecule in the DFT code, with a search for lower electronic states (1 atoms): 8 s on 8 vCPUs (AMD EPYC).", "HSE06-D3(BJ) single point of a molecule in the DFT code, with a search for lower electronic states (1 atoms): 10 s on 8 vCPUs (AMD EPYC).", "ωB97M-V single point of a molecule in the DFT code, with a search for lower electronic states (1 atoms): 30 s on 8 vCPUs (AMD EPYC).", "rev-vdW-DF2 single point, with a search for lower electronic states, 2 runs (80 to 81 atoms): 61 to 103 s each on 16 vCPUs (AMD EPYC).", "RPBE single point, with a search for lower electronic states, 2 runs (80 to 81 atoms): 67 to 111 s each on 16 vCPUs (AMD EPYC).", "HSE06-D3(BJ) single point, with a search for lower electronic states, 2 runs (80 to 81 atoms): 21 to 24 s each on one H200.", "ωB97M-V single point, with a search for lower electronic states, 2 runs (80 to 81 atoms): 57 to 59 s each on one H200.", "r²SCAN+rVV10 force constants by finite differences in the DFT code, 9 runs (80 to 81 atoms): 487 to 3,278 s each on 16 vCPUs (AMD EPYC, Intel Xeon).", "r²SCAN+rVV10 force constants by finite differences in the DFT code (1 atoms): 24 s on 8 vCPUs (AMD EPYC).", "rev-vdW-DF2 single points on 3 structures in the DFT code, with a search for lower electronic states, 2 runs (81 atoms): 357 to 991 s each on 16 vCPUs (AMD EPYC, Intel Xeon).", "RPBE single points on 3 structures in the DFT code, with a search for lower electronic states, 2 runs (81 atoms): 342 to 346 s each on 16 vCPUs (AMD EPYC).", "HSE06-D3(BJ) single points on 3 structures in the DFT code, with a search for lower electronic states (81 atoms): 75 s on one H100.", "search for open lines to the bond with the learned potential PET-MAD and D3(BJ) (81 atoms): 627 s on 16 vCPUs (Intel Xeon).", "r²SCAN+rVV10 search for a direct attack in the DFT code, with the learned potential PET-MAD choosing the steps, 5 runs (81 atoms): 1,932 to 4,500 s each on 16 vCPUs (AMD EPYC, Intel Xeon).", "first guesses at the step's saddles with the learned potential PET-MAD and D3(BJ) (81 atoms): 139 s on 16 vCPUs (AMD EPYC).", "relaxations with a learned potential, and not DFT (81 atoms): 13 s on one shared H100.", "checks of the proposed structures with the learned potential PET-MAD and D3(BJ) (81 atoms): 12 s on 8 vCPUs (AMD EPYC).", "search for an intact product with the learned potential PET-MAD and D3(BJ) (81 atoms): 414 s on 16 vCPUs (AMD EPYC).", "HSE06-D3(BJ) single points on 3 structures in the DFT code, with a search for lower electronic states (81 atoms): 2,256 s on 16 vCPUs (Intel Xeon).", "single points of a molecule or a capped cluster in HSE06-D3(BJ), ωB97M-V, r²SCAN+rVV10, in a triple-zeta basis, in the DFT code, 4 runs (1 to 24 atoms): 3 to 71 s each on 8 vCPUs (AMD EPYC, Intel Xeon)."]}